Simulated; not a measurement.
{"formula": "VRu2Rh", "space_group": "P4/mmm", "property": "relaxed structure and formation energy", "method": {"name": "r²SCAN", "program": "dft", "known_error": "On alloys and other crystals with few anions or none in our tests, it missed measured formation enthalpies by 0.05 eV per atom and volumes by 1.5% on average. Its competing phases and elements may have used any of our builds. Put on one zero, their energies agreed within 0.13 meV per atom in nine of ten, but about one magnetic run in fifty ended in another state."}, "notes": ["A learned potential took the relaxation's first steps, and DFT finished it. No distortion of lower symmetry was looked for, except any that an order of spins or orbitals brings, so the crystal may be unstable against one.", "The hull is built from a list of measured and predicted phases of these elements, in the same method. Most of those were relaxed by a learned potential and then loosely by DFT, which in a few left the potential's cell as it was.", "In our tests the cohesive energies of 22 transition metals missed by 0.4 eV per atom on average, and a compound carries its elements' errors in proportion.", "The states at the Fermi level are averaged over about 0.1 eV.", "The formation energy is relative to bcc V, hcp Ru and fcc Rh.", "Our list of phases has no other structure of this formula, so none was compared."], "structure": {"cell": {"a": 3.762, "c": 3.795}, "sites": [["V", "1a", 0, 0, 0], ["Ru", "2e", 0, 0.5, 0.5], ["Rh", "1c", 0.5, 0.5, 0]], "relaxed_in": "r²SCAN", "before_relaxation": {"source": "a calculated one from the Alexandria database", "space_group": "P4/mmm", "cell": {"a": 3.786, "c": 3.853}, "sites": [["V", "1a", 0, 0, 0], ["Ru", "2e", 0, 0.5, 0.5], ["Rh", "1c", 0.5, 0.5, 0]]}}, "values": {"formation_energy_eV_per_atom": -0.207, "energy_above_hull_meV_per_atom": 63, "cohesive_energy_eV_per_atom": 5.88, "band_gap_eV": 0.0, "states_at_fermi_level_per_eV_per_atom": 0.93, "unenhanced_sommerfeld_coefficient_mJ_per_K2_per_mol_of_atoms": 2.19, "density_g_per_cm3": 11.0, "volume_Å3_per_atom": 13.43, "magnetic_order": "none", "dimensions_of_bonding": 3, "is_polar": false, "nearest_neighbours_Å": {"Ru–Ru": 2.66, "V–Rh": 2.66}, "neighbours": {"V": "4 Rh at 2.66 Å and 8 Ru at 2.67 Å [cuboctahedron]", "Ru": "4 Ru at 2.66 Å, 4 V at 2.67 Å and 4 Rh at 2.67 Å [cuboctahedron]", "Rh": "4 V at 2.66 Å and 8 Ru at 2.67 Å [cuboctahedron]"}, "shortest_distances_of_other_pairs_Å": {"V–V": 3.76, "Rh–Rh": 3.76}, "lowest_mixture_of_other_formulas": [{"formula": "V3Ru5", "space_group": "Pbam", "share_of_atoms": 0.444, "formation_energy_eV_per_atom": -0.29, "structure_is_by_analogy": true}, {"formula": "VRh3", "space_group": "P6_3/mmc", "share_of_atoms": 0.333, "formation_energy_eV_per_atom": -0.424, "structure_is_from": "the Materials Project"}, {"formula": "Ru", "share_of_atoms": 0.222}], "energy_above_that_mixture_meV_per_atom": 63}, "notes_on_the_results": {"notes": ["The VRh₃ in the mixture lies 9 meV per atom below a measured form, which is in space group Pm-3m (COD 1523066).", "No lower state came from starting with parallel or opposed spins."]}, "run_times": {"relaxation_and_ground_state": ["The learned potential PET-OMat, first guess at the structure, which DFT may not use (4 atoms): 13 s on 4 vCPUs (AMD EPYC).", "r²SCAN single point, 17 runs: from 5 s (4 atoms, 810 k-points, light settings) to 17 s (8 atoms, 432 k-points, spin-polarised, light settings) on 4 vCPUs (AMD EPYC), summing to 3.0 min.", "r²SCAN relaxation (4 atoms, 686 k-points, 7 steps): 11 s on 4 vCPUs (AMD EPYC).", "r²SCAN relaxation (4 atoms, 3,920 k-points, 6 steps): 11 s on 16 vCPUs (AMD EPYC).", "r²SCAN single point with band energies (4 atoms, 864 k-points, bands at 354 k-points): 10 s on 4 vCPUs (AMD EPYC).", "Together these used 17 vCPU-minutes."]}}